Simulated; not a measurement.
{"formula": "Fe2VS3", "space_group": "P2_1/m", "property": "relaxed structure and formation energy", "method": {"name": "r²SCAN+rVV10", "program": "dft", "known_error": "On layered crystals in our tests, it missed measured formation enthalpies by 0.08 eV per atom and volumes by 1.9% on average. Its competing phases and elements may have used any of our builds. Put on one zero, their energies agreed within 0.13 meV per atom in nine of ten, but about one magnetic run in fifty ended in another state."}, "notes": ["The hull is built from a list of measured and predicted phases of these elements, in the same method. Most of those were relaxed by a learned potential and then loosely by DFT, which in a few left the potential's cell as it was.", "In our tests the cohesive energies of 22 transition metals missed by 0.4 eV per atom on average, and a compound carries its elements' errors in proportion.", "A label such as Fe1 counts that element's sites, in the structure's order.", "The formation energy is relative to ferromagnetic bcc Fe, bcc V and orthorhombic S₈.", "Our list of phases has no other structure of this formula, so none was compared.", "Its gap is called direct or indirect in the zone of the magnetic cell, which is twice as large as the crystal's primitive cell and folds its bands.", "r²SCAN's large moments can open a gap in a chalcogenide or pnictide of Fe, Co or Ni that is really a metal, as FeSe is, though a real gap may also be over twice as wide.", "r²SCAN+rVV10 can choose the wrong magnetic order, or give one to a crystal that really has none.", "r²SCAN puts the magnetic metals Cr, Fe and Co too low in energy beside many of their compounds, so this crystal's energy above the hull may be too high."], "values": {"formation_energy_eV_per_atom": -0.732, "energy_above_hull_meV_per_atom": 78, "cohesive_energy_eV_per_atom": 4.73, "band_gap_eV": 0.35, "gap_is_direct": true, "least_direct_gap_eV": 0.35, "density_g_per_cm3": 4.04, "volume_Å3_per_atom": 17.74, "magnetic_order": "antiferromagnetic", "kind_of_order_is_decided_in_this_method": true, "net_moment_μB_per_formula_unit": 0.0, "dimensions_of_bonding": 2, "is_polar": false, "nearest_neighbours_Å": {"Fe–S": 2.24, "V–S": 2.37}, "neighbours": {"Fe1": "4 S (1 at 2.33, 2 at 2.37 and 1 at 2.45 Å), 2 Fe at 2.39 Å and 3 V (1 at 2.69 and 2 at 2.81 Å)", "Fe2": "4 S (1 at 2.24, 1 at 2.29 and 2 at 2.31 Å), 2 V at 2.64 Å and 2 Fe at 2.74 Å [FeS₄ tetrahedron, angles 96 to 116°]", "V": "5 S (1 at 2.37, 2 at 2.40 and 2 at 2.49 Å) and 5 Fe (2 at 2.64, 1 at 2.69 and 2 at 2.81 Å)", "S1": "3 Fe (1 at 2.29 and 2 at 2.31 Å) and 1 V at 2.37 Å", "S2": "3 Fe (2 at 2.37 and 1 at 2.45 Å) and 2 V at 2.49 Å", "S3": "2 Fe at 2.24 and 2.33 Å and 2 V at 2.40 Å"}, "shortest_distances_of_other_pairs_Å": {"V–V": 3.44}, "lowest_mixture_of_other_formulas": [{"formula": "FeS", "space_group": "P4/nmm", "share_of_atoms": 0.556, "formation_energy_eV_per_atom": -0.532, "structure_is_from": "the Materials Project"}, {"formula": "V3S4", "space_group": "C2/m", "share_of_atoms": 0.389, "formation_energy_eV_per_atom": -1.323, "structure_is_from": "the Materials Project"}, {"formula": "Fe", "share_of_atoms": 0.056}], "energy_above_that_mixture_meV_per_atom": 78}, "structure": {"cell": {"a": 6.791, "b": 3.439, "c": 9.193, "beta": 97.53}, "sites": [["Fe", "2e", 0.063, 0.25, 0.4284], ["Fe", "2e", 0.6236, 0.25, 0.0847], ["V", "2e", 0.2306, 0.25, 0.7107], ["S", "2e", 0.5599, 0.25, 0.8334], ["S", "2e", 0.7172, 0.25, 0.4771], ["S", "2e", 0.9455, 0.25, 0.1781]], "relaxed_in": "r²SCAN+rVV10", "before_relaxation": {"source": "a guess, made by putting other elements into a known structure and scaling its cell", "space_group": "P2_1/m", "cell": {"a": 7.212, "b": 3.28, "c": 9.593, "beta": 106.17}, "sites": [["Fe", "2e", 0.0435, 0.25, 0.4316], ["Fe", "2e", 0.5961, 0.25, 0.0844], ["V", "2e", 0.238, 0.25, 0.7125], ["S", "2e", 0.5748, 0.25, 0.8318], ["S", "2e", 0.7176, 0.25, 0.4731], ["S", "2e", 0.9266, 0.25, 0.1791]]}}, "notes_on_the_results": {"notes": ["DFT reaches this structure both by itself and after a learned potential has taken the relaxation's first steps. No distortion of lower symmetry was looked for, except any that an order of spins or orbitals brings, so the crystal may be unstable against one.", "Through its 4 S, Fe1 shares edges with 2 Fe and 3 V, and corners with 3 Fe (Fe–S–Fe 93 to 125°) and 2 V. Through its 4 S, Fe2 shares edges with 2 Fe and 2 V, and corners with 3 Fe (Fe–S–Fe 96 to 125°) and 1 V. Through its 5 S, V shares edges with 5 Fe and 2 V, and corners with 3 Fe.", "The strongest bonds, judged by their lengths, form layers, and the shortest contact between those is S–S at 3.49 Å."]}, "run_times": {"relaxation_and_ground_state": ["The learned potential PET-OMat, first guess at the structure, which DFT may not use (12 atoms): 9 s on 4 vCPUs (AMD EPYC).", "r²SCAN+rVV10 single point, 2 runs (12 atoms, 48 k-points, spin-polarised): 61 to 86 s each on 4 vCPUs (AMD EPYC).", "r²SCAN+rVV10 single point, 6 runs (spin-polarised, light settings): from 22 s (12 atoms, 216 k-points) to 5.8 min (24 atoms, 120 k-points) on 16 vCPUs (AMD EPYC), summing to 17 min.", "r²SCAN+rVV10 relaxation, 11 runs: from 9 s (12 atoms, 48 k-points, spin-polarised, 2 steps) to 1.7 min (24 atoms, 100 k-points, spin-polarised, 10 steps) on 16 vCPUs (AMD EPYC), summing to 5.0 min.", "r²SCAN+rVV10 single point, 45 runs (light settings): from 6 s (12 atoms, 216 k-points) to 55 s (24 atoms, 120 k-points, spin-polarised) on 16 vCPUs (AMD EPYC), summing to 14 min.", "r²SCAN+rVV10 single point with band energies, 2 runs (24 atoms, 84 k-points, spin-polarised): 26 s (bands at 39 k-points) and 41 s (bands at 114 k-points) on 16 vCPUs (AMD EPYC).", "Together these used 10 vCPU-hours."]}}